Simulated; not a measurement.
{"formula": "Sr3IrGa", "space_group": "Pmmn", "property": "relaxed structure and formation energy", "method": {"name": "r²SCAN", "program": "our DFT code", "known_error": "On alloys and other crystals with few anions or none in our tests, it missed measured formation enthalpies by 0.05 eV per atom and volumes by 1.5% on average. Its competing phases and elements may have used any of our builds. Put on one zero, their energies agreed within 0.13 meV per atom in nine of ten, but about one magnetic run in fifty ended in another state."}, "notes": ["A learned potential took the relaxation's first steps, and DFT finished it. No distortion of lower symmetry was looked for, except any that an order of spins or orbitals brings, so the crystal may be unstable against one.", "The values with spin–orbit coupling rest on a further run, with no atom moved. All the others leave it out. In our tests on six compounds, our DFT code and VASP differed by 0.01 eV per atom on average in the coupling's effect on the formation energy.", "The hull is built from a list of measured and predicted phases of these elements, in the same method. Most of those were relaxed by a learned potential and then loosely by DFT, which in a few left the potential's cell as it was.", "In our tests the cohesive energies of 22 transition metals missed by 0.4 eV per atom on average, and a compound carries its elements' errors in proportion.", "The states at the Fermi level are averaged over about 0.1 eV.", "A label such as Sr1 counts that element's sites, in the structure's order.", "The formation energy is relative to fcc Sr (ferromagnetic in r²SCAN, unlike the real metal; the moments lower that metal by about 8 meV per Sr atom), fcc Ir and α-Ga.", "Our list of phases has no other structure of this formula, so none was compared."], "structure": {"origin_choice": 2, "cell": {"a": 4.618, "b": 9.895, "c": 6.926}, "sites": [["Sr", "2a", 0.25, 0.25, 0.2351], ["Sr", "4e", 0.25, 0.0557, 0.7754], ["Ir", "2b", 0.25, 0.75, 0.0703], ["Ga", "2b", 0.25, 0.75, 0.4191]], "relaxed_in": "r²SCAN", "before_relaxation": {"source": "a calculated one from the Alexandria database", "space_group": "Pmmn", "origin_choice": 2, "cell": {"a": 4.618, "b": 9.99, "c": 7.015}, "sites": [["Sr", "2a", 0.25, 0.25, 0.2398], ["Sr", "4e", 0.25, 0.0564, 0.7793], ["Ir", "2b", 0.25, 0.75, 0.0664], ["Ga", "2b", 0.25, 0.75, 0.4157]]}}, "values": {"formation_energy_eV_per_atom": -0.3, "energy_above_hull_meV_per_atom": 110, "cohesive_energy_eV_per_atom": 3.37, "band_gap_eV": 0.0, "states_at_fermi_level_per_eV_per_atom": 0.61, "unenhanced_sommerfeld_coefficient_mJ_per_K2_per_mol_of_atoms": 1.43, "density_g_per_cm3": 5.51, "volume_Å3_per_atom": 31.65, "magnetic_order": "none", "formation_energy_with_spin_orbit_eV_per_atom": -0.285, "band_gap_with_spin_orbit_eV": 0.0, "states_at_fermi_level_with_spin_orbit_per_eV_per_atom": 0.63, "dimensions_of_bonding": 3, "is_polar": false, "nearest_neighbours_Å": {"Ir–Ga": 2.42, "Sr–Ir": 3.13}, "neighbours": {"Sr1": "2 Ir at 3.13 Å, 2 Ga at 3.33 Å and 6 Sr (2 at 3.72 and 4 at 3.81 Å)", "Sr2": "3 Ir (2 at 3.19 and 1 at 3.65 Å), 3 Ga (2 at 3.29 and 1 at 3.90 Å) and 6 Sr at 3.72 to 4.03 Å", "Ir": "1 Ga at 2.42 Å and 8 Sr (2 at 3.13, 4 at 3.19 and 2 at 3.65 Å)", "Ga": "1 Ir at 2.42 Å and 8 Sr (4 at 3.29, 2 at 3.33 and 2 at 3.90 Å)"}, "lowest_mixture_of_other_formulas": [{"formula": "Sr2IrGa", "space_group": "R3m", "share_of_atoms": 0.644, "formation_energy_eV_per_atom": -0.507, "structure_is_from": "OQMD"}, {"formula": "Sr6Ir", "space_group": "Pnma", "share_of_atoms": 0.272, "formation_energy_eV_per_atom": -0.158, "structure_is_from": "Alexandria"}, {"formula": "Sr8Ga7", "space_group": "P2_13", "share_of_atoms": 0.083, "formation_energy_eV_per_atom": -0.481, "structure_is_from": "the Materials Project"}], "energy_above_that_mixture_meV_per_atom": 110}, "notes_on_the_results": {"notes": ["No moments survive from a start with parallel spins."]}, "run_times": {"relaxation_and_ground_state": ["The learned potential PET-MAD, first guess at the structure, which DFT may not use (10 atoms): 10 s on 4 vCPUs (AMD EPYC).", "Our DFT code, r²SCAN single point, 4 runs (10 atoms): from 13 s (108 k-points, light settings) to 37 s (288 k-points) on 4 vCPUs (Intel Xeon), summing to 94 s.", "Our DFT code, r²SCAN relaxation (10 atoms, 120 k-points, 5 steps): 13 s on 16 vCPUs (Intel Xeon).", "Our DFT code, r²SCAN single point with band energies (10 atoms, 144 k-points, bands at 156 k-points): 15 s on 16 vCPUs (Intel Xeon).", "Our DFT code, r²SCAN single point with density of states (10 atoms, 72 k-points, 576-point k-mesh for the density of states): 13 s on 16 vCPUs (AMD EPYC).", "Our DFT code, r²SCAN+SOC single point with density of states (10 atoms, 72 k-points, 576-point k-mesh for the density of states): 27 s on 16 vCPUs (AMD EPYC).", "Together these used 25 vCPU-minutes."]}}